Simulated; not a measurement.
{"step": "Ta(NH2)Br* → Ta(HBr)(NH)*", "face": "ε-TaN(10-11)", "about": "Part of a network of reactions for the thermal atomic layer deposition of TaN on itself. The slab was cut from the crystal at rev-vdW-DF2's lattice (a = 5.210, c = 2.913 Å), and is 9.2 Å thick, with its lowest 58% of atoms held and N outermost. In rev-vdW-DF2 it had the lowest surface energy of 12 endings with the film's own formula, of 4 low-index faces that aren't polar, each in its smallest cell. In rev-vdW-DF2's tests of this slab with Cl, CO and an adatom, a finer k-mesh than the energies' moved an energy of adsorption by up to 0.02 eV (0.7%), a wider cell (where the site was the same) by 0.006 eV (0.3%), and more held layers by 0.03 eV (1.1%), where the percentages are of those energies' mean size. Vibrations are taken on a rigid slab, so by the reduced mass the stretch of a bond to one of its N, other than H's, can be a quarter or more too low. The film is taken to be this form of the crystal, though it may grow in another, or be amorphous.", "method": "Plane-wave PAW DFT in our DFT code. rev-vdW-DF2 made the structures and vibrations, from starts that learned potentials proposed, and r²SCAN+rVV10, optB88-vdW and RPBE are single points on those structures. optB88-vdW is close kin to rev-vdW-DF2, so their agreement shows little, and RPBE has no dispersion, so it binds large fragments too weakly. A star marks what is adsorbed. Each fragment is alone in its cell on a clean face, where a film that grows is crowded and rough. Energies are electronic, with no zero-point energy unless they say so. The slab is Ta48N48, with its lowest 56 atoms held, in a cell of 1.12 nm² by 27.5 Å, with a dipole correction. Its k-mesh is 2×2 shifted for structures and 3×3 shifted for energies, which are extrapolated from a Gaussian smearing of 0.2 eV. Each energy had a search for lower electronic states. rev-vdW-DF2's also tested for a magnet, and the other methods have spin only where it found one. Wavenumbers are with the slab held still, so by the reduced mass the stretch of a bond to one of its atoms is too low, by up to about half where that atom is much the lighter. Reactants and products are each at their lowest found, and apart, from runs that aren't among those timed here. Atoms count as bonded within 1.22 times the sum of their covalent radii plus 0.1 Å, and hollows of different stacking aren't told apart.", "search": "The learned potential PET-MAD began 18 scans and 40 guesses with the bonds half made, and refined the lowest, which it also tried at 24 other places. Another learned potential climbed from 32 copies of the lowest tops. DFT tried 2 of the lowest paths, and a lower one may exist. Moves between sites and conformers are taken to be faster than the step. One calculator jumped between all these structures, which is the likely cause of any warning on its trajectory's energy.", "known_errors": ["Against 15 barriers of small molecules on Ru, Rh, Ir and NiAl, derived from measurements (three are those of functionals that match molecular beams, one of them RPBE), the mean absolute error was 0.41 eV (46% of the mean size) in rev-vdW-DF2, 0.50 (55%) in r²SCAN+rVV10, 0.35 (39%) in optB88-vdW and 0.16 (18%) in RPBE. On average rev-vdW-DF2 put the 7 from the gas 0.56 eV (77%) too low, the 5 splittings on the surface 0.29 eV (31%) too low and the 3 recombinations 0.28 eV (22%) too high. In rev-vdW-DF2, 29 differences between them of over 0.2 eV (0.87 on average) were 58% off, and 86% had the right sign. So rev-vdW-DF2 missed our pass mark (0.2 eV and 25%, with differences under 50% off and 85% right in sign). RPBE met it. Trends between faces are barely tested. No measured case had a halogen, a precursor or a large ligand, or was on Mo or a silicide.", "In all 26 whole reactions that were checked against tabulated enthalpies (of metal halides, carbonyls and RuO₄), all four methods put the way from the gaseous precursor to the film too far uphill, by a mean 1.6 to 1.9 eV a molecule (47% to 57% of the mean size). Their spread doesn't show this error, and how it's shared among the steps is unknown.", "A random 162 steps were searched again on PET-MAD alone, about three times as hard and from another seed. In rev-vdW-DF2 its top was over 0.1 eV lower (about 14% of a typical barrier) in 24, and that much higher in 11. Only 10 of the lower ones were converged saddles that lead to the products, and those were at most 0.5 eV lower.", "As a test of the program alone, VASP made r²SCAN+rVV10 single points on the same structures for 1099 steps of smaller fragments without spin. Its barriers differed from our DFT code's by a mean 0.004 eV (0.6% of their mean size), and by at most 0.03."], "outcome": "On the lowest proposed path DFT couldn't converge this step's saddle, so the barrier is only an estimate, which may be too high or too low. The top is no stationary point: DFT relaxed it with its reacting coordinates held where PET-MAD's path was highest, and with springs on any other bond within the adsorbate that was about to part. ", "reaction_energy_eV": {"rev-vdW-DF2": 2.13, "r²SCAN+rVV10": 2.3, "optB88-vdW": 2.1, "RPBE": 2.15, "range": "0.20 eV, 9% of their mean size (0.20 eV without RPBE)", "signs": "agree"}, "in_rev-vdW-DF2": {"apart": {"Ta(NH2)Br*": "Ta to 2 N and 4 Ta; N to 1 Ta", "Ta(HBr)(NH)*": "Ta to 1 N and 4 Ta; N to 2 Ta"}, "at_the_top": {"bonds_to_the_slab_Å": {"Ta1–N(s)": [2.0, 2.14], "Ta1–Ta(s)": [2.78, 2.92, 3.08, 3.25], "N3–Ta(s)": [2.31]}, "own_bonds_Å": {"Ta1–Br2": 2.81, "Ta1–N3": 1.91, "Br2–H4": 1.45, "N3–H5": 1.02}, "bader_charge_e": 0.49, "bader_charges_e": {"Ta1": 1.44, "Br2": -0.12, "N3": -1.34, "H4": 0.14, "H5": 0.37}, "work_function_eV": {"clean": 4.28, "with_it": 3.23}, "d_band_centre_of_the_bonded_atoms_when_clean_eV": 0.95, "largest_move_of_a_slab_atom_Å": 0.19, "wavenumbers_cm-1": "139i 21 26 70 86 113 138 182 253 368 533 679 725 2327 3467"}}, "run_times": ["a search for a fragment's poses with the learned potential PET-MAD (101 atoms): 522 s on 16 vCPUs (AMD EPYC).", "a search for a step's saddles with the learned potential PET-MAD (101 atoms): 1,191 s on 16 vCPUs (Intel Xeon).", "rev-vdW-DF2 search for a saddle and its ends in our DFT code, with the learned potential PET-MAD choosing the steps, 2 runs (101 atoms): 1,562 to 6,311 s each on 16 vCPUs (AMD EPYC).", "rev-vdW-DF2 relaxation of a slab in our DFT code (96 atoms): 72 s on 16 vCPUs (AMD EPYC).", "rev-vdW-DF2 single point on a slab in our DFT code, with a search for lower electronic states, 3 runs (96 to 101 atoms): 88 to 962 s each on 16 vCPUs (AMD EPYC, Intel Xeon).", "r²SCAN+rVV10 single point on a slab in our DFT code, with a search for lower electronic states, 2 runs (96 to 101 atoms): 265 to 280 s each on 16 vCPUs (AMD EPYC).", "optB88-vdW single point on a slab in our DFT code, with a search for lower electronic states, 2 runs (96 to 101 atoms): 127 to 180 s each on 16 vCPUs (Intel Xeon).", "RPBE single point on a slab in our DFT code, with a search for lower electronic states, 2 runs (96 to 101 atoms): 103 to 119 s each on 16 vCPUs (AMD EPYC, Intel Xeon).", "searches for saddles and their ends with a learned potential, and not DFT (101 atoms): 34 s on one shared H100.", "rev-vdW-DF2 force constants of an adsorbate by finite differences in our DFT code (101 atoms): 892 s on 16 vCPUs (AMD EPYC)."]}